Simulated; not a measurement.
{"material": "Cu(111) on CoSi(001) (FeSi structure)", "family": "metal films on silicides and a germanide", "design": {"metal": "Cu(111)", "substrate": "CoSi(001)"}, "interface": "Cu(111) on CoSi(001) (FeSi structure)", "metal_structure": "fcc", "model": "A clean film on a clean face, at 0 K. It is strained to a common cell with at least six of its atoms to a layer, and never to a smaller one or a multiple of that, even where the two lattices match, so it usually meets the face at many different sites. The work of adhesion is the work to part them, or twice the metal's surface energy if that is less. The contact angle follows from it by the Young–Dupré equation.", "method": "r²SCAN+rVV10 with PAW at 450 eV, in the DFT code. The learned potential PET-MAD searched for the face's reconstruction and the film's placing, and DFT relaxed the lowest that it found, with the ceramic's lower half held and the film's outer layers rigid. There is no dipole correction. Each material's crystal and surface energy, and an insulator's band edges, were calculated once beforehand, and aren't among this design's timed runs.", "check_against_measurements": {"summary": "No measurement of wetting was found for these crystals, so the values are unchecked. On insulating oxides and halides, the same method's changes were 0.73 J/m² off, against 0.84 for predicting none.", "properties": {}}, "work_of_adhesion_J_per_m2": 3.35, "work_to_part_J_per_m2": 3.35, "work_to_part_before_sides_relax_J_per_m2": 3.53, "work_to_part_by_PET_MAD_J_per_m2": 2.79, "given_back_as_sides_relax_J_per_m2": {"film": 0.17, "ceramic": 0.01}, "contact_angle_degrees": 36, "metal_surface_energy_J_per_m2": 1.85, "ceramic_surface_energy_mean_of_both_faces_J_per_m2": 2.4, "first_layer_above_highest_ceramic_atom_angstrom": 1.86, "first_layer_to_nearest_ceramic_atom": {"Cu–Co": {"least_angstrom": 2.37, "mean_angstrom": 2.53, "film_atoms": 14, "film_atoms_near_the_least": 12, "near_means_within_angstrom": 0.35}, "Cu–Si": {"least_angstrom": 2.33, "mean_angstrom": 2.49, "film_atoms": 14, "film_atoms_near_the_least": 12, "near_means_within_angstrom": 0.35}}, "in_the_top_angstrom_of_a_cell_of_the_bare_face": "2 Si and 2 Co", "area_angstrom2": 76.6, "film_principal_strains": [0.0033, -0.007], "angle_as_laid_between_film_shortest_in_plane_bond_and_face_shortest_repeat_degrees": 0.0, "k_mesh": [6, 2, 1], "crystals": ["CoSi is indexed in P213, with a = 4.376 Å, as DFT relaxed it. It started from the Crystallography Open Database's entry 1010036, which PET-MAD relaxed first."], "structure_relaxed_by_PET_MAD": {"cell_angstrom": [[4.376, 0.0, 0.0], [0.0, 17.503, 0.0], [0.0, 0.0, 26.429]], "elements": ["Co", "Co", "Co", "Co", "Si", "Si", "Si", "Si", "Si", "Si", "Si", "Si", "Co", "Co", "Co", "Co", "Co", "Co", "Co", "Co", "Si", "Si", "Si", "Si", "Si", "Si", "Si", "Si", "Co", "Co", "Co", "Co", "Co", "Co", "Co", "Co", "Si", "Si", "Si", "Si", "Si", "Si", "Si", "Si", "Co", "Co", "Co", "Co", "Co", "Co", "Co", "Co", "Si", "Si", "Si", "Si", "Si", "Si", "Si", "Si", "Co", "Co", "Co", "Co", "Cu", "Cu", "Cu", "Cu", "Cu", "Cu", "Cu", "Cu", "Cu", "Cu", "Cu", "Cu", "Cu", "Cu", "Cu", "Cu", "Cu", "Cu", "Cu", "Cu", "Cu", "Cu", "Cu", "Cu", "Cu", "Cu", "Cu", "Cu", "Cu", "Cu", "Cu", "Cu", "Cu", "Cu", "Cu", "Cu", "Cu", "Cu", "Cu", "Cu", "Cu", "Cu", "Cu", "Cu", "Cu", "Cu", "Cu", "Cu", "Cu", "Cu", "Cu", "Cu", "Cu", "Cu", "Cu", "Cu"], "positions_angstrom": [[3.882, 2.608, 5.547], [3.882, 6.984, 5.547], [3.882, 11.359, 5.547], [3.882, 15.735, 5.547], [1.685, 1.8, 5.5], [1.685, 6.176, 5.5], [1.685, 10.552, 5.5], [1.685, 14.927, 5.5], [3.946, 0.416, 6.126], [3.946, 4.792, 6.126], [3.946, 9.167, 6.126], [3.946, 13.543, 6.126], [1.721, 3.952, 6.346], [1.721, 8.328, 6.346], [1.721, 12.703, 6.346], [1.721, 17.079, 6.346], [2.627, 1.715, 7.622], [2.627, 6.091, 7.622], [2.627, 10.467, 7.622], [2.627, 14.842, 7.622], [0.401, 2.591, 7.635], [0.401, 6.967, 7.635], [0.401, 11.342, 7.635], [0.401, 15.718, 7.635], [2.598, 3.966, 8.458], [2.598, 8.342, 8.458], [2.598, 12.717, 8.458], [2.598, 17.093, 8.458], [0.456, 0.456, 8.503], [0.456, 4.831, 8.503], [0.456, 9.207, 8.503], [0.456, 13.583, 8.503], [3.916, 2.647, 9.764], [3.919, 7.021, 9.767], [3.906, 11.401, 9.764], [3.901, 15.77, 9.766], [1.773, 1.766, 9.838], [1.784, 6.134, 9.852], [1.768, 10.52, 9.84], [1.761, 14.892, 9.848], [3.965, 0.402, 10.637], [3.992, 4.779, 10.653], [3.982, 9.152, 10.648], [3.951, 13.535, 10.652], [1.759, 3.89, 10.683], [1.748, 8.26, 10.682], [1.719, 12.645, 10.685], [1.723, 17.014, 10.682], [2.661, 1.745, 11.952], [2.695, 6.126, 11.981], [2.662, 10.503, 11.949], [2.63, 14.882, 11.984], [0.449, 2.593, 12.128], [0.472, 6.97, 12.164], [0.413, 11.358, 12.153], [0.399, 15.725, 12.16], [2.709, 3.962, 12.824], [2.678, 8.37, 12.809], [2.619, 12.713, 12.825], [2.651, 17.11, 12.81], [0.45, 0.418, 12.765], [0.517, 4.786, 12.768], [0.502, 9.182, 12.766], [0.434, 13.546, 12.782], [5.992, 5.992, 14.645], [3.738, 4.742, 14.868], [5.944, 8.484, 14.876], [3.817, 7.202, 14.514], [5.953, 10.983, 14.41], [3.718, 9.737, 14.778], [5.994, 13.477, 14.884], [3.821, 12.214, 14.782], [5.883, 15.949, 14.523], [3.715, 14.742, 14.642], [6.006, 18.492, 14.789], [3.775, 17.249, 14.876], [5.898, 20.971, 14.78], [3.758, 19.748, 14.404], [3.001, 6.012, 16.802], [5.215, 4.737, 16.826], [3.029, 8.473, 16.83], [5.184, 7.21, 16.8], [2.99, 10.986, 16.78], [5.195, 9.76, 16.803], [3.042, 13.487, 16.849], [5.214, 12.216, 16.834], [2.993, 15.961, 16.782], [5.187, 14.759, 16.781], [3.022, 18.504, 16.841], [5.229, 17.226, 16.824], [3.011, 20.954, 16.805], [5.181, 19.726, 16.79], [4.466, 5.982, 18.873], [2.278, 4.732, 18.873], [4.466, 8.482, 18.873], [2.278, 7.232, 18.873], [4.466, 10.983, 18.873], [2.278, 9.732, 18.873], [4.466, 13.483, 18.873], [2.278, 12.233, 18.873], [4.466, 15.984, 18.873], [2.278, 14.733, 18.873], [4.466, 18.484, 18.873], [2.278, 17.234, 18.873], [4.466, 20.984, 18.873], [2.278, 19.734, 18.873], [5.925, 5.982, 20.929], [3.737, 4.732, 20.929], [5.925, 8.482, 20.929], [3.737, 7.232, 20.929], [5.925, 10.983, 20.929], [3.737, 9.732, 20.929], [5.925, 13.483, 20.929], [3.737, 12.233, 20.929], [5.925, 15.984, 20.929], [3.737, 14.733, 20.929], [5.925, 18.484, 20.929], [3.737, 17.234, 20.929], [5.925, 20.984, 20.929], [3.737, 19.734, 20.929]]}, "structure_relaxed_by_DFT": {"cell_angstrom": [[4.376, 0.0, 0.0], [0.0, 17.503, 0.0], [0.0, 0.0, 26.429]], "elements": ["Co", "Co", "Co", "Co", "Si", "Si", "Si", "Si", "Si", "Si", "Si", "Si", "Co", "Co", "Co", "Co", "Co", "Co", "Co", "Co", "Si", "Si", "Si", "Si", "Si", "Si", "Si", "Si", "Co", "Co", "Co", "Co", "Co", "Co", "Co", "Co", "Si", "Si", "Si", "Si", "Si", "Si", "Si", "Si", "Co", "Co", "Co", "Co", "Co", "Co", "Co", "Co", "Si", "Si", "Si", "Si", "Si", "Si", "Si", "Si", "Co", "Co", "Co", "Co", "Cu", "Cu", "Cu", "Cu", "Cu", "Cu", "Cu", "Cu", "Cu", "Cu", "Cu", "Cu", "Cu", "Cu", "Cu", "Cu", "Cu", "Cu", "Cu", "Cu", "Cu", "Cu", "Cu", "Cu", "Cu", "Cu", "Cu", "Cu", "Cu", "Cu", "Cu", "Cu", "Cu", "Cu", "Cu", "Cu", "Cu", "Cu", "Cu", "Cu", "Cu", "Cu", "Cu", "Cu", "Cu", "Cu", "Cu", "Cu", "Cu", "Cu", "Cu", "Cu", "Cu", "Cu", "Cu", "Cu"], "positions_angstrom": [[3.882, 2.608, 5.547], [3.882, 6.984, 5.547], [3.882, 11.359, 5.547], [3.882, 15.735, 5.547], [1.685, 1.8, 5.5], [1.685, 6.176, 5.5], [1.685, 10.552, 5.5], [1.685, 14.927, 5.5], [3.946, 0.416, 6.126], [3.946, 4.792, 6.126], [3.946, 9.167, 6.126], [3.946, 13.543, 6.126], [1.721, 3.952, 6.346], [1.721, 8.328, 6.346], [1.721, 12.703, 6.346], [1.721, 17.079, 6.346], [2.627, 1.715, 7.622], [2.627, 6.091, 7.622], [2.627, 10.467, 7.622], [2.627, 14.842, 7.622], [0.401, 2.591, 7.635], [0.401, 6.967, 7.635], [0.401, 11.342, 7.635], [0.401, 15.718, 7.635], [2.598, 3.966, 8.458], [2.598, 8.342, 8.458], [2.598, 12.717, 8.458], [2.598, 17.093, 8.458], [0.456, 0.456, 8.503], [0.456, 4.831, 8.503], [0.456, 9.207, 8.503], [0.456, 13.583, 8.503], [3.915, 2.639, 9.783], [3.923, 7.015, 9.787], [3.91, 11.398, 9.784], [3.901, 15.765, 9.784], [1.768, 1.769, 9.843], [1.782, 6.14, 9.857], [1.766, 10.521, 9.852], [1.755, 14.897, 9.852], [3.954, 0.403, 10.637], [3.984, 4.779, 10.647], [3.979, 9.153, 10.649], [3.946, 13.536, 10.649], [1.761, 3.901, 10.68], [1.754, 8.271, 10.686], [1.719, 12.655, 10.685], [1.72, 17.028, 10.681], [2.65, 1.737, 11.968], [2.696, 6.124, 11.992], [2.667, 10.512, 11.969], [2.624, 14.882, 11.983], [0.443, 2.585, 12.112], [0.471, 6.962, 12.15], [0.412, 11.357, 12.148], [0.391, 15.725, 12.145], [2.718, 3.958, 12.798], [2.695, 8.365, 12.794], [2.632, 12.721, 12.8], [2.656, 17.098, 12.794], [0.458, 0.417, 12.763], [0.529, 4.775, 12.751], [0.525, 9.177, 12.757], [0.455, 13.551, 12.773], [5.997, 6.005, 14.578], [3.741, 4.744, 14.82], [5.945, 8.479, 14.848], [3.816, 7.202, 14.516], [5.94, 10.987, 14.406], [3.705, 9.739, 14.723], [5.997, 13.478, 14.847], [3.816, 12.214, 14.741], [5.883, 15.941, 14.51], [3.714, 14.747, 14.585], [6.026, 18.49, 14.747], [3.783, 17.241, 14.845], [5.905, 20.959, 14.738], [3.774, 19.739, 14.41], [3.008, 6.013, 16.75], [5.223, 4.743, 16.757], [3.036, 8.471, 16.78], [5.194, 7.208, 16.759], [2.99, 10.988, 16.728], [5.193, 9.764, 16.744], [3.047, 13.486, 16.798], [5.221, 12.212, 16.776], [2.994, 15.956, 16.732], [5.185, 14.754, 16.731], [3.033, 18.504, 16.791], [5.238, 17.222, 16.768], [3.019, 20.953, 16.751], [5.187, 19.722, 16.74], [4.468, 5.981, 18.806], [2.28, 4.731, 18.806], [4.468, 8.482, 18.806], [2.28, 7.231, 18.806], [4.468, 10.982, 18.806], [2.28, 9.732, 18.806], [4.468, 13.482, 18.806], [2.28, 12.232, 18.806], [4.468, 15.983, 18.806], [2.28, 14.733, 18.806], [4.468, 18.483, 18.806], [2.28, 17.233, 18.806], [4.468, 20.984, 18.806], [2.28, 19.733, 18.806], [5.926, 5.981, 20.862], [3.738, 4.731, 20.862], [5.926, 8.482, 20.862], [3.738, 7.231, 20.862], [5.926, 10.982, 20.862], [3.738, 9.732, 20.862], [5.926, 13.482, 20.862], [3.738, 12.232, 20.862], [5.926, 15.983, 20.862], [3.738, 14.733, 20.862], [5.926, 18.483, 20.862], [3.738, 17.233, 20.862], [5.926, 20.984, 20.862], [3.738, 19.733, 20.862]]}, "run_times": ["search of a film's placings with PET-MAD (120 atoms): 60 s on 16 vCPUs (AMD EPYC).", "r²SCAN+rVV10 relaxation of a slab, 5 runs (56 to 120 atoms): 29 to 442 s each on 16 vCPUs (AMD EPYC, Intel Xeon)."]}